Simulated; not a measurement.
{"formula": "MgPdPtAl", "space_group": "F-43m", "property": "relaxed structure and formation energy", "method": {"name": "r²SCAN", "program": "our DFT code", "known_error": "On alloys and other crystals with few anions or none in our tests, it missed measured formation enthalpies by 0.05 eV per atom and volumes by 1.5% on average. Its competing phases and elements may have used any of our builds. Put on one zero, their energies agreed within 0.13 meV per atom in nine of ten, but about one magnetic run in fifty ended in another state."}, "notes": ["A learned potential took the relaxation's first steps, and DFT finished it. No distortion of lower symmetry was looked for, except any that an order of spins or orbitals brings, so the crystal may be unstable against one.", "The values with spin–orbit coupling rest on a further run, with no atom moved. All the others leave it out. In our tests on six compounds, our DFT code and VASP differed by 0.01 eV per atom on average in the coupling's effect on the formation energy.", "The hull is built from a list of measured and predicted phases of these elements, in the same method. Most of those were relaxed by a learned potential and then loosely by DFT, which in a few left the potential's cell as it was.", "In our tests the cohesive energies of 22 transition metals missed by 0.4 eV per atom on average, and a compound carries its elements' errors in proportion.", "The states at the Fermi level are averaged over about 0.1 eV.", "The formation energy is relative to hcp Mg, fcc Pd (ferromagnetic in r²SCAN, unlike the real metal; the moments lower that metal by about 10 meV per Pd atom), fcc Pt and fcc Al.", "Our list of phases has no other structure of this formula, so none was compared."], "structure": {"cell": {"a": 6.186}, "sites": [["Mg", "4a", 0, 0, 0], ["Pd", "4c", 0.25, 0.25, 0.25], ["Pt", "4d", 0.75, 0.75, 0.75], ["Al", "4b", 0.5, 0.5, 0.5]], "relaxed_in": "r²SCAN", "before_relaxation": {"source": "a calculated one from the Open Quantum Materials Database", "space_group": "F-43m", "cell": {"a": 6.232}, "sites": [["Mg", "4a", 0, 0, 0], ["Pd", "4c", 0.25, 0.25, 0.25], ["Pt", "4d", 0.75, 0.75, 0.75], ["Al", "4b", 0.5, 0.5, 0.5]]}}, "values": {"formation_energy_eV_per_atom": -0.933, "energy_above_hull_meV_per_atom": 0, "cohesive_energy_eV_per_atom": 4.7, "band_gap_eV": 0.0, "states_at_fermi_level_per_eV_per_atom": 0.35, "unenhanced_sommerfeld_coefficient_mJ_per_K2_per_mol_of_atoms": 0.83, "density_g_per_cm3": 9.9, "volume_Å3_per_atom": 14.8, "magnetic_order": "none", "formation_energy_with_spin_orbit_eV_per_atom": -0.914, "band_gap_with_spin_orbit_eV": 0.0, "states_at_fermi_level_with_spin_orbit_per_eV_per_atom": 0.36, "dimensions_of_bonding": 3, "is_polar": false, "nearest_neighbours_Å": {"Mg–Pd": 2.68, "Pd–Al": 2.68, "Pt–Al": 2.68}, "neighbours": {"Mg": "4 Pd at 2.68 Å, 4 Pt at 2.68 Å and 6 Al at 3.09 Å", "Pd": "4 Al at 2.68 Å, 4 Mg at 2.68 Å and 6 Pt at 3.09 Å", "Pt": "4 Al at 2.68 Å, 4 Mg at 2.68 Å and 6 Pd at 3.09 Å", "Al": "4 Pd at 2.68 Å, 4 Pt at 2.68 Å and 6 Mg at 3.09 Å"}, "lowest_mixture_of_other_formulas": [{"formula": "MgPd2Al", "space_group": "P4/mmm", "share_of_atoms": 0.429, "formation_energy_eV_per_atom": -0.838, "structure_is_from": "Alexandria"}, {"formula": "Mg2Pt3Al", "space_group": "Cmmm", "share_of_atoms": 0.429, "formation_energy_eV_per_atom": -0.996, "structure_is_from": "Alexandria"}, {"formula": "PdPtAl2", "space_group": "P2_1", "share_of_atoms": 0.143, "formation_energy_eV_per_atom": -1.034, "structure_is_from": "OQMD"}], "energy_above_that_mixture_meV_per_atom": 0}, "notes_on_the_results": {"notes": ["The relaxed crystal is itself among the listed phases, one from Alexandria.", "No lower state came from starting with parallel or opposed spins."]}, "run_times": {"relaxation_and_ground_state": ["The learned potential PET-MAD, first guess at the structure, which DFT may not use (4 atoms): 14 s on 4 vCPUs (AMD EPYC).", "Our DFT code, r²SCAN single point, 7 runs: from 5 s (4 atoms, 8×8×8 k-mesh, spin-polarised, light settings) to 15 s (8 atoms, 256 k-points, spin-polarised, light settings) on 4 vCPUs (AMD EPYC), summing to 60 s.", "Our DFT code, r²SCAN relaxation, 2 runs (4 atoms): 9 s (9×9×9 k-mesh, 5 steps) and 16 s (15×15×15 k-mesh, 4 steps) on 4 vCPUs (AMD EPYC).", "Our DFT code, r²SCAN single point with band energies (4 atoms, 9×9×9 k-mesh, bands at 132 k-points): 10 s on 4 vCPUs (AMD EPYC).", "Our DFT code, r²SCAN single point with density of states (4 atoms, 13×13×13 k-mesh): 12 s on 4 vCPUs (AMD EPYC).", "Our DFT code, r²SCAN+SOC single point with density of states (4 atoms, 13×13×13 k-mesh): 10 s on 16 vCPUs (AMD EPYC).", "Together these used 11 vCPU-minutes."]}}